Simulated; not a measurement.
{"formula": "Rb4KU3O12", "space_group": "Im-3m", "property": "relaxed structure and formation energy", "method": {"name": "r²SCAN", "program": "dft", "known_error": "On compounds of Pa to Cm in our tests, with or without rVV10, it missed over 50 measured formation enthalpies by 0.07 to 0.08 eV per atom and 147 volumes by 2.2% on average. Its competing phases and elements may have used any of our builds. Put on one zero, their energies agreed within 0.13 meV per atom in nine of ten, but about one magnetic run in fifty ended in another state."}, "notes": ["A learned potential took the relaxation's first steps, and DFT finished it. No distortion of lower symmetry was looked for, except any that an order of spins or orbitals brings, so the crystal may be unstable against one.", "The values with spin–orbit coupling rest on a further run, with no atom moved and the spins started along c. All the others leave it out. With Pa to Cm we haven't tested the coupling's effect on the formation energy against measurement, and it can differ much between functionals and between programs.", "The hull is built from a list of measured and predicted phases of these elements, in the same method. Most of those were relaxed by a learned potential and then loosely by DFT, which in a few left the potential's cell as it was.", "In our tests the cohesive energies of Th to Cm missed by up to 1 eV per atom.", "The states at the Fermi level are averaged over about 0.1 eV.", "A label such as O1 counts that element's sites, in the structure's order.", "The formation energy is relative to bcc Rb, bcc K, α-U and O₂ molecules.", "Our list of phases has no other structure of this formula, so none was compared.", "Uranium has no stable isotope, so this crystal is radioactive.", "Without a U, r²SCAN can turn an insulating oxide or halide with moments into a metal.", "r²SCAN can give a metal moments that are too large, or that the real one lacks, and can choose the wrong order."], "caution": "Some of these results are doubtful; see the notes after them.", "values": {"formation_energy_eV_per_atom": -2.806, "energy_above_hull_meV_per_atom": 30, "cohesive_energy_eV_per_atom": 5.52, "band_gap_eV": 0.0, "states_at_fermi_level_per_eV_per_atom": 0.53, "unenhanced_sommerfeld_coefficient_mJ_per_K2_per_mol_of_atoms": 1.26, "density_g_per_cm3": 6.17, "volume_Å3_per_atom": 17.33, "magnetic_order": "ferromagnetic", "kind_of_order_is_decided_in_this_method": true, "net_moment_μB_per_formula_unit": 1.0, "formation_energy_with_spin_orbit_eV_per_atom": -2.85, "band_gap_with_spin_orbit_eV": 0.0, "dimensions_of_bonding": 3, "is_polar": false, "nearest_neighbours_Å": {"U–O": 1.87, "K–O": 2.55, "Rb–O": 3.13}, "neighbours": {"Rb": "12 O (6 at 3.13 and 6 at 3.15 Å) [RbO₁₂ cuboctahedron]", "K": "6 O at 2.55 Å [KO₆ octahedron]", "U": "6 O (2 at 1.87 and 4 at 2.21 Å, the nearest two 180° apart) [UO₆ octahedron, uneven bonds]", "O1": "2 U at 2.21 Å (180° apart) and 4 Rb at 3.13 Å", "O2": "1 U at 1.87 Å, 1 K at 2.55 Å and 4 Rb at 3.15 Å"}, "shortest_distances_of_other_pairs_Å": {"Rb–K": 3.83, "Rb–U": 3.83}, "lowest_mixture_of_other_formulas": [{"formula": "Rb2UO4", "space_group": "I4/mmm", "share_of_atoms": 0.7, "formation_energy_eV_per_atom": -2.842, "structure_is_from": "the Materials Project"}, {"formula": "K2U2O7", "space_group": "Imma", "share_of_atoms": 0.275, "formation_energy_eV_per_atom": -3.077, "structure_is_by_analogy": true}, {"formula": "O2", "space_group": "C2/m", "share_of_atoms": 0.025, "formation_energy_eV_per_atom": -0.028, "structure_is_from": "the Materials Project"}], "energy_above_that_mixture_meV_per_atom": 30}, "structure": {"cell": {"a": 8.85}, "sites": [["Rb", "8c", 0.25, 0.25, 0.25], ["K", "2a", 0, 0, 0], ["U", "6b", 0, 0.5, 0.5], ["O", "12d", 0.25, 0, 0.5], ["O", "12e", 0.2884, 0, 0]], "relaxed_in": "r²SCAN", "before_relaxation": {"source": "a calculated one from the Alexandria database", "space_group": "Im-3m", "cell": {"a": 8.938}, "sites": [["Rb", "8c", 0.25, 0.25, 0.25], ["K", "2a", 0, 0, 0], ["U", "6b", 0, 0.5, 0.5], ["O", "12d", 0.25, 0, 0.5], ["O", "12e", 0.2882, 0, 0]]}}, "notes_on_the_results": {"notes": ["Through its 6 O, U shares corners with 4 U (U–O–U 180°). That count leaves out Rb and K.", "Its Fermi level lies less than 0.1 eV below a gap of about 2.3 eV, with 1 hole between them for every 20 atoms. A functional without exact exchange, or a high symmetry, can spread out a carrier that the real crystal traps.", "Its states at the Fermi level have no value with spin–orbit coupling, since the ground state and the further runs with it and without it don't all have the same net moment, which may or may not be the coupling's doing.", "The moments vanish in a run with spin–orbit coupling, so the magnetic order that is given may exist only without it."]}, "run_times": {"relaxation_and_ground_state": ["The learned potential PET-OMat, first guess at the structure, which DFT may not use (20 atoms): 8 s on 4 vCPUs (Intel Xeon).", "r²SCAN single point, 4 runs (20 atoms): from 14 s (4×4×4 k-mesh, light settings) to 33 s (7×7×7 k-mesh) on 4 vCPUs (Intel Xeon), summing to 88 s.", "r²SCAN relaxation (20 atoms, 5×5×5 k-mesh, spin-polarised, 4 steps): 54 s on 16 vCPUs (Intel Xeon).", "r²SCAN single point, 3 runs (20 atoms, 4×4×4 k-mesh, spin-polarised, light settings): 56 s to 3.5 min each on 4 vCPUs (Intel Xeon), summing to 5.8 min.", "r²SCAN single point, 4 runs (spin-polarised): from 29 s to 60 s (both of those: 40 atoms, 32 k-points, light settings) on 16 vCPUs (Intel Xeon), summing to 3.0 min.", "r²SCAN single point with band energies, 2 runs (20 atoms, 7×7×7 k-mesh, spin-polarised): 31 s (bands at 11 k-points) and 42 s (bands at 47 k-points) on 16 vCPUs (Intel Xeon).", "r²SCAN single point with density of states (20 atoms, 4×4×4 k-mesh, 8×8×8 k-mesh for the density of states, spin-polarised): 25 s on 16 vCPUs (Intel Xeon).", "r²SCAN+SOC single point with density of states, 3 runs (20 atoms, 4×4×4 k-mesh, 8×8×8 k-mesh for the density of states): 5.8 to 12 min each on 16 vCPUs (Intel Xeon), summing to 26 min.", "Together these used 8.9 vCPU-hours."]}}